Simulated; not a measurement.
{"formula": "HgIn2Se4", "space_group": "I-4", "property": "relaxed structure and ground state", "method": {"name": "rVV10", "program": "VASP 6.6.1", "in_general": "The crystal is relaxed with density functional theory in VASP, a plane-wave PAW code, using rVV10, a nonlocal van der Waals functional, with spin. DFT starts from a learned potential's guess (PET-MAD or PET-OMat) where that lies near the starting structure, and from the starting structure too where the guess goes far. A few collinear magnetic orders are tried wherever a moment survives, and the relaxation keeps the starting symmetry unless such an order lowers it. All this is at 0 K, for perfectly ordered crystals, without zero-point energy, spin–orbit coupling or a Hubbard U. VASP gives the energies, forces and stresses, and our own optimiser moves the atoms and the cell, with the stress corrected for the finite cutoff."}, "values": {"volume_Å3_per_atom": 29.95, "density_g_per_cm3": 5.91, "formation_energy_eV_per_atom": -0.409, "band_gap_eV": 0.29, "least_direct_gap_eV": 0.29, "magnetic_order": "none"}, "structure": {"cell": {"a": 5.964, "c": 11.791}, "sites": [["Hg", "2a", 0, 0, 0], ["In", "2b", 0, 0, 0.5], ["In", "2c", 0, 0.5, 0.25], ["Se", "8g", 0.2166, 0.2717, 0.6411]], "relaxed_in": "rVV10", "starting_structure": "a measured one from the Crystallography Open Database", "before_relaxation": {"space_group": "I-4", "cell": {"a": 5.764, "c": 11.8}, "sites": [["Hg", "2a", 0, 0, 0], ["In", "2b", 0, 0, 0.5], ["In", "2c", 0, 0.5, 0.25], ["Se", "8g", 0.23, 0.27, 0.637]]}}, "measured": ["Measured at an unlisted temperature: a = 5.764 Å and c = 11.800 Å (Hahn et al., Zeitschrift für anorganische und allgemeine Chemie 279, 241, 1955; COD 1537377). The relaxed volume is 7.0% larger. In the measured cell, the relaxed fractional coordinates put every atom within 0.10 Å of its measured place."], "notes_on_the_results": {"notes": ["Relaxed HgIn₂Se₄: space group I-4, 7 atoms in the primitive cell, 29.95 Å³ per atom, 5.91 g/cm³", "Neighbours: Hg has 4 Se at 2.73 Å [HgSe₄ tetrahedron, angles 105 to 112°]. In1 has 4 Se at 2.66 Å [InSe₄ tetrahedron, angles 102 to 113°]. In2 has 4 Se at 2.67 Å [InSe₄ tetrahedron, angles 103 to 123°]. Se has 2 In at 2.66 and 2.67 Å and 1 Hg at 2.73 Å.", "Formation energy: −0.409 eV per atom, from bcc Hg (space group Im-3m; rVV10 puts this form 18 meV per atom lower than α-Hg), fcc In (space group Fm-3m, not its usual form) and trigonal Se (space group P3_121).", "Magnetism: no moments survive from a start with parallel spins.", "Band gap (rVV10): 0.29 eV, direct, at Γ."]}, "run_times": {"this_calculation": ["VASP, rVV10 single point, 3 runs (7 atoms): from 31 s (3×3×3 k-mesh, spin-polarised, light settings) to 53 s (128 k-points) on 16 vCPUs, summing to 2.3 min.", "The learned potential PET-OMat, finite-difference Hessian to precondition DFT's relaxation (7 atoms): 11 s on 4 vCPUs (AMD EPYC).", "VASP, rVV10 relaxation (7 atoms, 4×4×4 k-mesh, 4 steps): 2.0 min on 16 vCPUs (AMD EPYC).", "VASP, rVV10 single point with band energies (7 atoms, 5×5×5 k-mesh, bands at 103 k-points): 1.9 min on 16 vCPUs (Intel Xeon).", "Together these used 1.7 vCPU-hours."]}}